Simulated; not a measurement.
{"step": "Mo(NH)F2* → MoNF2* + H*", "face": "β-Mo₂N(001)", "about": "Part of a network of reactions for the thermal atomic layer deposition of Mo2N on itself. The slab was cut from the crystal at rev-vdW-DF2's lattice (a = 4.244, c = 7.987 Å), and is 10.3 Å thick, with its lowest 67% of atoms held and Mo and N outermost. In rev-vdW-DF2 it had the lowest surface energy of 12 endings with the film's own formula, of 8 low-index faces that aren't polar, each in its smallest cell. In rev-vdW-DF2's tests of this slab with Cl, CO and an adatom, a finer k-mesh than the energies' moved an energy of adsorption by up to 0.03 eV (1.3%), a wider cell (where the site was the same) by 0.01 eV (0.4%), and more held layers by 0.01 eV (0.6%), where the percentages are of those energies' mean size. In rev-vdW-DF2 3.5% of the bulk crystal's phonon modes are imaginary, down to 125i cm⁻¹, so it may distort, though this slab didn't. By that functional's static energies this ending would take up more N wherever the film is stable, so a lone fragment here binds to a face that would probably be partly covered. Vibrations are taken on a rigid slab, so by the reduced mass the stretch of a bond to one of its N, other than H's, can be a quarter or more too low. The film is taken to be this form of the crystal, though it may grow in another, or be amorphous.", "method": "Plane-wave PAW DFT in our DFT code. rev-vdW-DF2 made the structures and vibrations, from starts that learned potentials proposed, and r²SCAN+rVV10, optB88-vdW and RPBE are single points on those structures. optB88-vdW is close kin to rev-vdW-DF2, so their agreement shows little, and RPBE has no dispersion, so it binds large fragments too weakly. A star marks what is adsorbed. Each fragment is alone in its cell on a clean face, where a film that grows is crowded and rough. Energies are electronic, with no zero-point energy unless they say so. The slab is Mo72N36, with its lowest 72 atoms held, in a cell of 1.08 nm² by 27.5 Å, with a dipole correction. Its k-mesh is 2×2 shifted for structures and 3×3 shifted for energies, which are extrapolated from a Gaussian smearing of 0.2 eV. Each energy had a search for lower electronic states. rev-vdW-DF2's also tested for a magnet, and the other methods have spin only where it found one. Wavenumbers are with the slab held still, so by the reduced mass the stretch of a bond to one of its atoms is too low, by up to about half where that atom is much the lighter. Reactants and products are each at their lowest found, and apart, from runs that aren't among those timed here. Atoms count as bonded within 1.22 times the sum of their covalent radii plus 0.1 Å, and hollows of different stacking aren't told apart.", "search": "The learned potential PET-MAD began 18 scans and 40 guesses with the bonds half made, and refined the lowest, which it also tried at 24 other places. Another learned potential climbed from 32 copies of the lowest tops. DFT tried 4 of the lowest paths, and a lower one may exist. Moves between sites and conformers are taken to be faster than the step. One calculator jumped between all these structures, which is the likely cause of any warning on its trajectory's energy.", "known_errors": ["Against 15 barriers of small molecules on Ru, Rh, Ir and NiAl, derived from measurements (three are those of functionals that match molecular beams, one of them RPBE), the mean absolute error was 0.41 eV (46% of the mean size) in rev-vdW-DF2, 0.50 (55%) in r²SCAN+rVV10, 0.35 (39%) in optB88-vdW and 0.16 (18%) in RPBE. On average rev-vdW-DF2 put the 7 from the gas 0.56 eV (77%) too low, the 5 splittings on the surface 0.29 eV (31%) too low and the 3 recombinations 0.28 eV (22%) too high. In rev-vdW-DF2, 29 differences between them of over 0.2 eV (0.87 on average) were 58% off, and 86% had the right sign. So rev-vdW-DF2 missed our pass mark (0.2 eV and 25%, with differences under 50% off and 85% right in sign). RPBE met it. Trends between faces are barely tested. No measured case had a halogen, a precursor or a large ligand, or was on Mo or a silicide.", "In all 26 whole reactions that were checked against tabulated enthalpies (of metal halides, carbonyls and RuO₄), all four methods put the way from the gaseous precursor to the film too far uphill, by a mean 1.6 to 1.9 eV a molecule (47% to 57% of the mean size). Their spread doesn't show this error, and how it's shared among the steps is unknown.", "A random 162 steps were searched again on PET-MAD alone, about three times as hard and from another seed. In rev-vdW-DF2 its top was over 0.1 eV lower (about 14% of a typical barrier) in 24, and that much higher in 11. Only 10 of the lower ones were converged saddles that lead to the products, and those were at most 0.5 eV lower.", "As a test of the program alone, VASP made r²SCAN+rVV10 single points on the same structures for 1099 steps of smaller fragments without spin. Its barriers differed from our DFT code's by a mean 0.004 eV (0.6% of their mean size), and by at most 0.03."], "outcome": "The top is a saddle that was converged on DFT's forces, with a negative curvature along its mode. DFT relaxations from its two sides gave the structures before and after it. Those could stop at 0.05 eV/Å, so either may be a shelf and no true minimum.", "top_above_the_reactants_eV": {"rev-vdW-DF2": 1.13, "r²SCAN+rVV10": 1.09, "optB88-vdW": 1.14, "RPBE": 1.25, "range": "0.16 eV, 14% of their mean size (0.05 eV without RPBE)"}, "reaction_energy_eV": {"rev-vdW-DF2": 0.07, "r²SCAN+rVV10": 0.1, "optB88-vdW": 0.08, "RPBE": 0.23, "range": "0.16 eV, 133% of their mean size (0.03 eV without RPBE)", "signs": "agree"}, "rates": {"about": "By transition-state theory, at kT/h over the highest in free energy of the top and the two sides, with no tunnelling, diffusion or count of equivalent paths. Where two fragments meet, a constant is per site, and is to be multiplied by both coverages. The adsorbate's atoms vibrate harmonically on a rigid slab, with imaginary modes and those under 50 cm⁻¹ raised to that, which understates the entropy of what is loosely bound.", "°C": [200, 300, 400], "forward": {"rev-vdW-DF2_zero_point_change_to_the_top_eV": -0.14, "rev-vdW-DF2_prefactor_over_the_top_at_300_°C_per_s": "3.5e+12", "log10_rate_constant_per_s": {"rev-vdW-DF2": [2.0, 3.9, 5.2], "r²SCAN+rVV10": [2.5, 4.3, 5.5], "optB88-vdW": [1.9, 3.8, 5.1], "RPBE": [0.7, 2.8, 4.3], "range": [1.8, 1.5, 1.2], "range_without_RPBE": [0.6, 0.5, 0.4]}}, "backward": {"rev-vdW-DF2_zero_point_change_to_the_top_eV": 0.01, "rev-vdW-DF2_prefactor_over_the_top_at_300_°C_per_s": "9.1e+12", "log10_rate_constant_per_s": {"rev-vdW-DF2": [1.6, 3.6, 5.0], "r²SCAN+rVV10": [2.3, 4.2, 5.5], "optB88-vdW": [1.5, 3.6, 5.0], "RPBE": [1.9, 3.9, 5.2], "range": [0.8, 0.6, 0.5], "range_without_RPBE": [0.8, 0.6, 0.5]}}}, "in_rev-vdW-DF2": {"apart": {"Mo(NH)F2*": "Mo to 4 Mo; F to 1 Mo; N to 1 Mo", "MoNF2*": "Mo to 4 Mo; F to 1 Mo (×2); N to 1 Mo", "H*": "H to 4 Mo"}, "along_the_path": {"before": {"eV_against_the_top_on_the_structures_mesh": -0.9, "parting_N4–H5_Å": 1.02, "bonded": "Mo to 4 Mo; F to 1 Mo (×2); N to 1 Mo"}, "top": {"eV_against_the_top_on_the_structures_mesh": 0.0, "parting_N4–H5_Å": 1.34, "bonded": "Mo to 4 Mo; F to 1 Mo (×2); N to 1 Mo"}, "after": {"eV_against_the_top_on_the_structures_mesh": -1.52, "parting_N4–H5_Å": 2.64, "bonded": "Mo to 4 Mo; F to 1 Mo (×2); N to 1 Mo; H to 1 Mo"}}, "at_the_top": {"bonds_to_the_slab_Å": {"Mo1–Mo(s)": [2.69, 2.7, 2.71, 2.87], "F2–Mo(s)": [2.11], "F3–Mo(s)": [2.1], "N4–Mo(s)": [2.07]}, "own_bonds_Å": {"Mo1–F2": 2.12, "Mo1–F3": 2.12, "Mo1–N4": 1.81, "Mo1–H5": 1.84, "N4–H5": 1.34}, "bader_charge_e": -1.2, "bader_charges_e": {"Mo1": 1.13, "F2": -0.7, "F3": -0.69, "N4": -0.99, "H5": 0.05}, "work_function_eV": {"clean": 4.15, "with_it": 4.58}, "d_band_centre_of_the_bonded_atoms_when_clean_eV": -0.3, "largest_move_of_a_slab_atom_Å": 0.13, "wavenumbers_cm-1": "1171i 118 127 160 193 212 256 276 299 411 415 443 790 813 1663", "structure_Å": "Mo1 0.00 0.00 1.57; F2 1.51 1.47 1.84; F3 -1.23 1.70 1.87; N4 -1.08 -1.44 1.80; H5 0.20 -1.81 1.81; Mo(s) -1.39 -1.46 -0.24; Mo(s) 1.58 1.55 -0.27; Mo(s) -1.38 1.48 -0.21; Mo(s) 1.53 -1.35 -0.20"}}, "run_times": ["a search for a fragment's poses with the learned potential PET-MAD (113 atoms): 495 s on 16 vCPUs (AMD EPYC).", "a search for a step's saddles with the learned potential PET-MAD (113 atoms): 866 s on 16 vCPUs (AMD EPYC).", "rev-vdW-DF2 search for a saddle and its ends in our DFT code, with the learned potential PET-MAD choosing the steps, 2 runs (113 atoms): 1,460 to 3,667 s each on 16 vCPUs (Intel Xeon).", "rev-vdW-DF2 relaxation of a slab in our DFT code (108 atoms): 56 s on 16 vCPUs (AMD EPYC).", "rev-vdW-DF2 single point on a slab in our DFT code, with a search for lower electronic states, 3 runs (108 to 113 atoms): 31 to 1,487 s each on 16 vCPUs (AMD EPYC, Intel Xeon).", "r²SCAN+rVV10 single point on a slab in our DFT code, with a search for lower electronic states, 2 runs (108 to 113 atoms): 161 to 227 s each on 16 vCPUs (AMD EPYC).", "optB88-vdW single point on a slab in our DFT code, with a search for lower electronic states, 2 runs (108 to 113 atoms): 95 to 161 s each on 16 vCPUs (AMD EPYC, Intel Xeon).", "RPBE single point on a slab in our DFT code, with a search for lower electronic states, 2 runs (108 to 113 atoms): 67 to 122 s each on 16 vCPUs (AMD EPYC, Intel Xeon).", "searches for saddles and their ends with a learned potential, and not DFT (113 atoms): 14 s on one shared H100.", "rev-vdW-DF2 force constants of an adsorbate by finite differences in our DFT code (113 atoms): 1,357 s on 16 vCPUs (Intel Xeon)."]}